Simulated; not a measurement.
{"material": "amorphous Sn₀.₉Ti₀.₁O₂ on Si", "family": "amorphous insulators on silicon, germanium and other cubic channels", "design": {"channel": "Si", "host": "Sn", "guest": "Ti", "share": 0.1, "nitrogen": 0}, "what": "one periodic stack of amorphous Sn₀.₉Ti₀.₁O₂ and Si(001), with two interfaces", "formula": "Sn36Ti4O96Si88", "method": "A stack is periodic, with two abrupt interfaces on Si(001), and has no native oxide, interlayer, hydrogen or fixed charge. The insulator has just enough extra anions to take the electrons of the faces' cut bonds. The insulator was melted and quenched between the faces by the learned potential PET-MAD, with every mass set to 25 u, under restraints that keep the channel whole, its back bonds free of anions, the anions apart and the film unpolarised. Then r²SCAN relaxed it for up to about eight steps at one k-point, with the channel's inner planes held, and lined up the two sides by the potentials at their atoms. The insulator's edges are medians over 6 cells of the glass alone, which PET-MAD quenched and r²SCAN relaxed. They are from PBE0 with 1/ε∞ of exact exchange, in one snapshot of PET-MAD's zero-point and 300 K vibrations. The channel's edges are HSE06's at r²SCAN's lattice, with the valence edge raised as spin–orbit coupling raises r²SCAN's. The code is our DFT code, but for the channel's lattice and spin–orbit shift and the glass's ε∞, which are VASP's.", "check_against_measurements": {"summary": "This method failed its check, against internal photoemission from one group on 12 channels and photoemission from seven groups on silicon. Between channels, a change in the insulator's conduction edge over the channel's valence edge was 0.68 eV off (root mean square), where 0.5 was allowed and predicting no change gives 0.70. A change of insulator was 0.69 eV off for electrons, against 0.64, and 0.87 for holes, against 0.92. Without silica, both were about twice as far off as predicting no change. Against internal photoemission, the conduction edges of insulators other than silica lay 0.5 eV too low on silicon, on average, and 0.5 eV too high on germanium. Barriers for holes were 0.7 eV too high on average, and Al₂O₃'s and HfO₂'s on silicon 0.9 to 2.3 eV too high. Nine of the alloy channels weren't compared, SiGe among them. The channel's gap, which the barrier for electrons subtracts, is unchecked, as are the density, the permittivity and the bonds.", "properties": {}}, "caveats": ["The potential feels no long-range field, and it sets where the ions near the interface end up, and so the interface's dipole. Melting eight pairs again in r²SCAN moved their mean barriers by up to 0.7 eV, and the standard errors leave that out.", "A stack has a gap if r²SCAN gives it over 0.3 eV at its one k-point. The others are averaged in, and the mean is unsound if they are the majority.", "By our own rule, a cell is partly crystallised if its cations' strongest Bragg peak is over half a perfect crystal's. Glassy ones have 0.15 to 0.4 of it, and some lie between.", "The hybrid's gaps of these glasses can miss those of real films by about 2 eV either way. Silica's is 9.9 eV against a measured 8.9 (Afanas'ev and Stesmans, 2000)."], "this_stack": {"electron_barrier_ev": null, "hole_barrier_ev": null, "r2scan_gap_at_one_k_point_ev": 0.1}, "mean_of_all_stacks": {"electron_barrier_ev": null, "hole_barrier_ev": null, "percent_with_a_gap": 30.0}, "partly_crystallised": false, "strongest_bragg_peak_of_the_cations": 0.184, "mean_atom_of_the_channel_faces": {"bonds_to_insulator_anions": 2.125, "bonds_to_insulator_cations": 0.0, "bonds_along_the_face": 0.0, "share_with_under_four_bonds": 0.0}, "largest_force_left_ev_angstrom": 0.116, "quench_ps": 13.8, "structure_from_learned_potential": {"lattice_angstrom": [[10.88, 0.0, 0.0], [0.0, 10.88, 0.0], [0.0, 0.0, 32.353]], "sites_fractional": [["Si", 0.0031, 0.9476, 0.428], ["Si", 0.274, 0.266, 0.4264], ["Si", 0.9715, 0.4745, 0.4211], ["Si", 0.2791, 0.7658, 0.4224], ["Si", 0.4733, 0.9888, 0.418], ["Si", 0.7693, 0.2628, 0.4239], ["Si", 0.4798, 0.4803, 0.4258], ["Si", 0.7724, 0.769, 0.4176], ["Si", 0.1248, 0.3707, 0.3819], ["Si", 0.3667, 0.1281, 0.3769], ["Si", 0.13, 0.856, 0.3789], ["Si", 0.3829, 0.6225, 0.3802], ["Si", 0.6227, 0.3724, 0.383], ["Si", 0.8738, 0.1411, 0.3757], ["Si", 0.6248, 0.8794, 0.379], ["Si", 0.8727, 0.6198, 0.3771], ["Si", 0.0058, 0.2563, 0.3348], ["Si", 0.2434, 0.9971, 0.3371], ["Si", 0.9987, 0.7439, 0.3359], ["Si", 0.2492, 0.5004, 0.3389], ["Si", 0.5001, 0.2509, 0.3375], ["Si", 0.7502, 0.002, 0.3366], ["Si", 0.5026, 0.7501, 0.3371], ["Si", 0.7437, 0.4957, 0.3374], ["Si", 0.125, 0.125, 0.2942], ["Si", 0.375, 0.375, 0.2942], ["Si", 0.125, 0.625, 0.2942], ["Si", 0.375, 0.875, 0.2942], ["Si", 0.625, 0.125, 0.2942], ["Si", 0.875, 0.375, 0.2942], ["Si", 0.625, 0.625, 0.2942], ["Si", 0.875, 0.875, 0.2942], ["Si", 0.0, 0.0, 0.2522], ["Si", 0.25, 0.25, 0.2522], ["Si", 0.0, 0.5, 0.2522], ["Si", 0.25, 0.75, 0.2522], ["Si", 0.5, 0.0, 0.2522], ["Si", 0.75, 0.25, 0.2522], ["Si", 0.5, 0.5, 0.2522], ["Si", 0.75, 0.75, 0.2522], ["Si", 0.125, 0.375, 0.2102], ["Si", 0.375, 0.125, 0.2102], ["Si", 0.125, 0.875, 0.2102], ["Si", 0.375, 0.625, 0.2102], ["Si", 0.625, 0.375, 0.2102], ["Si", 0.875, 0.125, 0.2102], ["Si", 0.625, 0.875, 0.2102], ["Si", 0.875, 0.625, 0.2102], ["Si", 0.0, 0.25, 0.1681], ["Si", 0.25, 0.0, 0.1681], ["Si", 0.0, 0.75, 0.1681], ["Si", 0.25, 0.5, 0.1681], ["Si", 0.5, 0.25, 0.1681], ["Si", 0.75, 0.0, 0.1681], ["Si", 0.5, 0.75, 0.1681], ["Si", 0.75, 0.5, 0.1681], ["Si", 0.125, 0.125, 0.1261], ["Si", 0.375, 0.375, 0.1261], ["Si", 0.125, 0.625, 0.1261], ["Si", 0.375, 0.875, 0.1261], ["Si", 0.625, 0.125, 0.1261], ["Si", 0.875, 0.375, 0.1261], ["Si", 0.625, 0.625, 0.1261], ["Si", 0.875, 0.875, 0.1261], ["Si", 0.0001, 0.0006, 0.0848], ["Si", 0.2477, 0.2552, 0.0844], ["Si", 0.0012, 0.4988, 0.0815], ["Si", 0.2493, 0.7487, 0.0827], ["Si", 0.5018, 0.0015, 0.0831], ["Si", 0.7542, 0.244, 0.0837], ["Si", 0.4977, 0.5052, 0.0821], ["Si", 0.7482, 0.755, 0.0838], ["Si", 0.1304, 0.3759, 0.038], ["Si", 0.3763, 0.1322, 0.0443], ["Si", 0.1271, 0.8803, 0.0432], ["Si", 0.3673, 0.6277, 0.0367], ["Si", 0.6265, 0.3674, 0.0431], ["Si", 0.8858, 0.1248, 0.04], ["Si", 0.6311, 0.8856, 0.0391], ["Si", 0.8828, 0.6385, 0.0424], ["Si", 0.0363, 0.2213, 0.9965], ["Si", 0.2428, 0.018, 0.0038], ["Si", 0.9905, 0.7741, 0.9997], ["Si", 0.2725, 0.4748, 0.991], ["Si", 0.4832, 0.2709, 0.0012], ["Si", 0.7864, 0.9828, 0.9958], ["Si", 0.5223, 0.7373, 0.0002], ["Si", 0.7466, 0.5581, 0.9941], ["O", 0.036, 0.5376, 0.4597], ["O", 0.5064, 0.0684, 0.457], ["O", 0.6733, 0.4406, 0.7873], ["O", 0.5232, 0.7624, 0.9488], ["O", 0.3694, 0.3672, 0.5471], ["O", 0.7206, 0.6982, 0.4566], ["Sn", 0.7651, 0.9975, 0.7919], ["O", 0.8846, 0.3591, 0.8152], ["O", 0.8431, 0.5653, 0.7202], ["O", 0.5101, 0.0353, 0.9094], ["O", 0.4638, 0.5253, 0.9166], ["Ti", 0.9592, 0.3323, 0.9009], ["O", 0.7525, 0.1647, 0.4603], ["O", 0.5002, 0.3133, 0.7553], ["O", 0.6848, 0.9452, 0.5098], ["O", 0.7294, 0.1289, 0.5612], ["O", 0.2572, 0.0153, 0.735], ["O", 0.7017, 0.1772, 0.7961], ["O", 0.364, 0.8885, 0.424], ["Sn", 0.3403, 0.7097, 0.521], ["O", 0.762, 0.9072, 0.6226], ["Sn", 0.5309, 0.7795, 0.6391], ["O", 0.6473, 0.963, 0.8354], ["O", 0.5546, 0.1814, 0.6336], ["O", 0.5742, 0.2914, 0.4975], ["O", 0.4856, 0.6162, 0.549], ["O", 0.8846, 0.8728, 0.9854], ["O", 0.0664, 0.1795, 0.6434], ["O", 0.8005, 0.2456, 0.8908], ["O", 0.5705, 0.2338, 0.8702], ["Sn", 0.7238, 0.5978, 0.8196], ["O", 0.9794, 0.2787, 0.9552], ["Sn", 0.6428, 0.2043, 0.7382], ["O", 0.25, 0.7362, 0.8014], ["Sn", 0.4014, 0.8851, 0.9214], ["Sn", 0.618, 0.6083, 0.9086], ["O", 0.9401, 0.0307, 0.8022], ["Sn", 0.1961, 0.1132, 0.679], ["O", 0.3415, 0.4991, 0.7474], ["O", 0.3256, 0.2687, 0.89], ["Sn", 0.5369, 0.439, 0.529], ["Sn", 0.0001, 0.4347, 0.6054], ["O", 0.7244, 0.7537, 0.5586], ["O", 0.006, 0.4216, 0.5441], ["Sn", 0.0839, 0.9732, 0.7648], ["O", 0.155, 0.09, 0.537], ["Sn", 0.4376, 0.0672, 0.6067], ["O", 0.2412, 0.2225, 0.4727], ["Sn", 0.6548, 0.1506, 0.9179], ["O", 0.6483, 0.3997, 0.5861], ["Ti", 0.7585, 0.9543, 0.6762], ["O", 0.507, 0.901, 0.5949], ["Sn", 0.0975, 0.8981, 0.5299], ["O", 0.2276, 0.5778, 0.5381], ["O", 0.7539, 0.0378, 0.9512], ["O", 0.0541, 0.9781, 0.4738], ["Sn", 0.6168, 0.1167, 0.5037], ["O", 0.2312, 0.7262, 0.4674], ["O", 0.454, 0.8818, 0.7704], ["O", 0.4304, 0.4417, 0.828], ["O", 0.2283, 0.5049, 0.9438], ["O", 0.5705, 0.2307, 0.9643], ["O", 0.0474, 0.6996, 0.9622], ["Sn", 0.7711, 0.9356, 0.5634], ["O", 0.063, 0.7452, 0.8607], ["Sn", 0.3387, 0.4455, 0.8819], ["O", 0.3724, 0.3773, 0.4293], ["Sn", 0.1937, 0.3909, 0.7408], ["Sn", 0.9298, 0.22, 0.683], ["O", 0.3021, 0.1943, 0.5988], ["O", 0.218, 0.2653, 0.7839], ["O", 0.3357, 0.9399, 0.9756], ["Sn", 0.3609, 0.1771, 0.7619], ["O", 0.0209, 0.3483, 0.7176], ["O", 0.7609, 0.5827, 0.9453], ["Sn", 0.096, 0.6436, 0.8092], ["O", 0.6121, 0.6178, 0.0042], ["O", 0.281, 0.2606, 0.7037], ["O", 0.0609, 0.2423, 0.8718], ["O", 0.5096, 0.5317, 0.4711], ["Sn", 0.0602, 0.5782, 0.5181], ["O", 0.6998, 0.4826, 0.8681], ["Sn", 0.0315, 0.0547, 0.8667], ["O", 0.8697, 0.3716, 0.4353], ["Ti", 0.4792, 0.481, 0.7787], ["O", 0.9447, 0.988, 0.5499], ["O", 0.792, 0.1223, 0.6571], ["O", 0.2001, 0.5443, 0.8602], ["O", 0.1608, 0.4365, 0.629], ["O", 0.3398, 0.0141, 0.6586], ["O", 0.8999, 0.5849, 0.6039], ["Sn", 0.7278, 0.5793, 0.5872], ["O", 0.4297, 0.8151, 0.8617], ["Sn", 0.3049, 0.198, 0.5324], ["O", 0.9974, 0.7453, 0.5234], ["O", 0.7452, 0.8101, 0.7795], ["Sn", 0.341, 0.3881, 0.6165], ["O", 0.6995, 0.5423, 0.5256], ["O", 0.4742, 0.7932, 0.4905], ["O", 0.141, 0.1157, 0.9843], ["Sn", 0.8928, 0.4298, 0.7585], ["O", 0.559, 0.643, 0.792], ["O", 0.1636, 0.9877, 0.8199], ["Sn", 0.4249, 0.9202, 0.7129], ["O", 0.3776, 0.3684, 0.9862], ["O", 0.6214, 0.6288, 0.6337], ["O", 0.2518, 0.7679, 0.9102], ["Sn", 0.6244, 0.7116, 0.5079], ["Sn", 0.7136, 0.3156, 0.8373], ["O", 0.0353, 0.0764, 0.7152], ["O", 0.667, 0.722, 0.8628], ["O", 0.393, 0.77, 0.6786], ["Sn", 0.9869, 0.1527, 0.5124], ["Sn", 0.551, 0.8191, 0.8159], ["O", 0.4576, 0.0977, 0.5429], ["O", 0.491, 0.0978, 0.7256], ["O", 0.5976, 0.8969, 0.6832], ["O", 0.7908, 0.3009, 0.7196], ["O", 0.4105, 0.114, 0.8167], ["Ti", 0.4058, 0.136, 0.8703], ["O", 0.9894, 0.4937, 0.9024], ["O", 0.0772, 0.5095, 0.7686], ["O", 0.9756, 0.0807, 0.4075], ["O", 0.0347, 0.793, 0.7631], ["O", 0.8686, 0.3285, 0.6309], ["Sn", 0.1154, 0.6298, 0.9104], ["Sn", 0.7119, 0.2387, 0.6108], ["O", 0.2587, 0.8508, 0.5496], ["O", 0.8766, 0.8701, 0.43], ["O", 0.7278, 0.4157, 0.0079], ["O", 0.2905, 0.001, 0.8861], ["Sn", 0.2426, 0.8428, 0.8508], ["Sn", 0.8714, 0.7293, 0.7427], ["O", 0.7422, 0.044, 0.7314], ["O", 0.8671, 0.8485, 0.697], ["O", 0.8946, 0.6182, 0.7992]]}, "structure_after_r2scan": {"lattice_angstrom": [[10.88, 0.0, 0.0], [0.0, 10.88, 0.0], [0.0, 0.0, 32.353]], "sites_fractional": [["Si", 0.0017, 0.9458, 0.4282], ["Si", 0.2742, 0.2667, 0.4266], ["Si", 0.9712, 0.4736, 0.4205], ["Si", 0.2753, 0.7668, 0.4233], ["Si", 0.472, 0.9868, 0.4192], ["Si", 0.7695, 0.2637, 0.4239], ["Si", 0.4784, 0.4813, 0.4265], ["Si", 0.7728, 0.7669, 0.4187], ["Si", 0.1252, 0.3696, 0.381], ["Si", 0.3673, 0.1287, 0.3768], ["Si", 0.1292, 0.8576, 0.3792], ["Si", 0.3806, 0.6234, 0.3817], ["Si", 0.6215, 0.3737, 0.3842], ["Si", 0.8734, 0.1399, 0.3766], ["Si", 0.6248, 0.8784, 0.3793], ["Si", 0.8724, 0.6195, 0.3764], ["Si", 0.004, 0.2539, 0.3352], ["Si", 0.2436, 0.9974, 0.3375], ["Si", 0.9991, 0.7447, 0.3362], ["Si", 0.25, 0.5006, 0.3392], ["Si", 0.5008, 0.2519, 0.3381], ["Si", 0.7508, 0.0023, 0.3374], ["Si", 0.5012, 0.7494, 0.3379], ["Si", 0.7427, 0.4947, 0.3377], ["Si", 0.125, 0.125, 0.2942], ["Si", 0.375, 0.375, 0.2942], ["Si", 0.125, 0.625, 0.2942], ["Si", 0.375, 0.875, 0.2942], ["Si", 0.625, 0.125, 0.2942], ["Si", 0.875, 0.375, 0.2942], ["Si", 0.625, 0.625, 0.2942], ["Si", 0.875, 0.875, 0.2942], ["Si", 0.0, 0.0, 0.2522], ["Si", 0.25, 0.25, 0.2522], ["Si", 0.0, 0.5, 0.2522], ["Si", 0.25, 0.75, 0.2522], ["Si", 0.5, 0.0, 0.2522], ["Si", 0.75, 0.25, 0.2522], ["Si", 0.5, 0.5, 0.2522], ["Si", 0.75, 0.75, 0.2522], ["Si", 0.125, 0.375, 0.2102], ["Si", 0.375, 0.125, 0.2102], ["Si", 0.125, 0.875, 0.2102], ["Si", 0.375, 0.625, 0.2102], ["Si", 0.625, 0.375, 0.2102], ["Si", 0.875, 0.125, 0.2102], ["Si", 0.625, 0.875, 0.2102], ["Si", 0.875, 0.625, 0.2102], ["Si", 0.0, 0.25, 0.1681], ["Si", 0.25, 0.0, 0.1681], ["Si", 0.0, 0.75, 0.1681], ["Si", 0.25, 0.5, 0.1681], ["Si", 0.5, 0.25, 0.1681], ["Si", 0.75, 0.0, 0.1681], ["Si", 0.5, 0.75, 0.1681], ["Si", 0.75, 0.5, 0.1681], ["Si", 0.125, 0.125, 0.1261], ["Si", 0.375, 0.375, 0.1261], ["Si", 0.125, 0.625, 0.1261], ["Si", 0.375, 0.875, 0.1261], ["Si", 0.625, 0.125, 0.1261], ["Si", 0.875, 0.375, 0.1261], ["Si", 0.625, 0.625, 0.1261], ["Si", 0.875, 0.875, 0.1261], ["Si", 0.9992, 0.0001, 0.085], ["Si", 0.2481, 0.2548, 0.0844], ["Si", 0.0012, 0.4978, 0.082], ["Si", 0.2486, 0.7486, 0.0831], ["Si", 0.5013, 0.0013, 0.0833], ["Si", 0.7539, 0.2441, 0.0842], ["Si", 0.4984, 0.5044, 0.0822], ["Si", 0.7468, 0.755, 0.0842], ["Si", 0.1275, 0.3738, 0.038], ["Si", 0.3756, 0.1307, 0.0443], ["Si", 0.1248, 0.8778, 0.0437], ["Si", 0.3645, 0.6259, 0.0371], ["Si", 0.6264, 0.3665, 0.0437], ["Si", 0.8817, 0.1225, 0.0403], ["Si", 0.6285, 0.8835, 0.0391], ["Si", 0.8806, 0.6366, 0.0439], ["Si", 0.0341, 0.2162, 0.9984], ["Si", 0.2401, 0.0158, 0.0055], ["Si", 0.9873, 0.771, 0.0014], ["Si", 0.271, 0.4721, 0.9926], ["Si", 0.4821, 0.2707, 0.0025], ["Si", 0.7838, 0.9785, 0.9969], ["Si", 0.5197, 0.7336, 0.0014], ["Si", 0.7458, 0.5568, 0.9954], ["O", 0.0399, 0.5389, 0.4581], ["O", 0.5046, 0.066, 0.4585], ["O", 0.6629, 0.4353, 0.7887], ["O", 0.5188, 0.7582, 0.9496], ["O", 0.3619, 0.3627, 0.5481], ["O", 0.7237, 0.6921, 0.4575], ["Sn", 0.7517, 0.9945, 0.7912], ["O", 0.8743, 0.3498, 0.8146], ["O", 0.8336, 0.5615, 0.7217], ["O", 0.5021, 0.0298, 0.9105], ["O", 0.4607, 0.5221, 0.9171], ["Ti", 0.9518, 0.3231, 0.9032], ["O", 0.7512, 0.1715, 0.4623], ["O", 0.4908, 0.3097, 0.7561], ["O", 0.6864, 0.9438, 0.5093], ["O", 0.725, 0.1244, 0.562], ["O", 0.2478, 0.0085, 0.7367], ["O", 0.6884, 0.1733, 0.796], ["O", 0.3634, 0.8878, 0.4262], ["Sn", 0.339, 0.7089, 0.5224], ["O", 0.7587, 0.9054, 0.6222], ["Sn", 0.5169, 0.7726, 0.6407], ["O", 0.6406, 0.9586, 0.8366], ["O", 0.5492, 0.1739, 0.6342], ["O", 0.5611, 0.2855, 0.5001], ["O", 0.4818, 0.6108, 0.551], ["O", 0.8833, 0.8701, 0.986], ["O", 0.0626, 0.1737, 0.6447], ["O", 0.7927, 0.2384, 0.8913], ["O", 0.5626, 0.2262, 0.8712], ["Sn", 0.7132, 0.5898, 0.8216], ["O", 0.9736, 0.2709, 0.9566], ["Sn", 0.6329, 0.202, 0.7377], ["O", 0.2379, 0.7332, 0.8031], ["Sn", 0.3941, 0.8797, 0.9228], ["Sn", 0.6151, 0.6053, 0.9114], ["O", 0.927, 0.0265, 0.8019], ["Sn", 0.1892, 0.1069, 0.6808], ["O", 0.3299, 0.494, 0.7498], ["O", 0.3175, 0.2647, 0.8918], ["Sn", 0.5306, 0.4351, 0.5303], ["Sn", 0.991, 0.4356, 0.6048], ["O", 0.7188, 0.7493, 0.5587], ["O", 0.9983, 0.4264, 0.5438], ["Sn", 0.0733, 0.9684, 0.7659], ["O", 0.1554, 0.085, 0.537], ["Sn", 0.4306, 0.0614, 0.6073], ["O", 0.2384, 0.2187, 0.4724], ["Sn", 0.6471, 0.1435, 0.9193], ["O", 0.6396, 0.3957, 0.5885], ["Ti", 0.7501, 0.9494, 0.6758], ["O", 0.4946, 0.8932, 0.5967], ["Sn", 0.097, 0.8936, 0.53], ["O", 0.2279, 0.5729, 0.5376], ["O", 0.748, 0.0313, 0.9518], ["O", 0.0546, 0.9738, 0.4743], ["Sn", 0.6177, 0.1144, 0.504], ["O", 0.2286, 0.7308, 0.4692], ["O", 0.4492, 0.8767, 0.7717], ["O", 0.4218, 0.4351, 0.8299], ["O", 0.2261, 0.5005, 0.9444], ["O", 0.5667, 0.2312, 0.9643], ["O", 0.042, 0.692, 0.9641], ["Sn", 0.7713, 0.9302, 0.5626], ["O", 0.0519, 0.7373, 0.8627], ["Sn", 0.3314, 0.442, 0.8848], ["O", 0.3711, 0.378, 0.432], ["Sn", 0.1828, 0.3864, 0.7423], ["Sn", 0.9235, 0.2157, 0.683], ["O", 0.2965, 0.1891, 0.599], ["O", 0.2068, 0.2603, 0.7852], ["O", 0.3306, 0.9347, 0.9767], ["Sn", 0.352, 0.1746, 0.7635], ["O", 0.0116, 0.3448, 0.7183], ["O", 0.7615, 0.5846, 0.9464], ["Sn", 0.0872, 0.6367, 0.8117], ["O", 0.6088, 0.6127, 0.0041], ["O", 0.2708, 0.2554, 0.7055], ["O", 0.0497, 0.2307, 0.873], ["O", 0.5098, 0.5311, 0.4726], ["Sn", 0.0617, 0.5771, 0.5164], ["O", 0.693, 0.4758, 0.87], ["Sn", 0.0125, 0.0467, 0.867], ["O", 0.8695, 0.3733, 0.436], ["Ti", 0.4692, 0.4765, 0.7807], ["O", 0.9444, 0.9842, 0.5502], ["O", 0.7853, 0.1189, 0.6577], ["O", 0.1934, 0.5395, 0.8616], ["O", 0.1519, 0.4314, 0.6285], ["O", 0.3326, 0.0098, 0.6599], ["O", 0.8865, 0.5809, 0.6088], ["Sn", 0.718, 0.577, 0.5886], ["O", 0.4206, 0.8105, 0.8626], ["Sn", 0.3056, 0.1919, 0.5314], ["O", 0.9961, 0.7412, 0.5263], ["O", 0.7331, 0.8082, 0.779], ["Sn", 0.3301, 0.38, 0.6156], ["O", 0.6958, 0.534, 0.5274], ["O", 0.4749, 0.7908, 0.4929], ["O", 0.1389, 0.1125, 0.985], ["Sn", 0.8816, 0.4245, 0.7591], ["O", 0.5493, 0.6373, 0.7943], ["O", 0.1486, 0.9814, 0.8217], ["Sn", 0.4176, 0.917, 0.7145], ["O", 0.3771, 0.3676, 0.9865], ["O", 0.6144, 0.6269, 0.6358], ["O", 0.2432, 0.7633, 0.9113], ["Sn", 0.6223, 0.7002, 0.5074], ["Sn", 0.7042, 0.3087, 0.8385], ["O", 0.0264, 0.0724, 0.7165], ["O", 0.6597, 0.7164, 0.8641], ["O", 0.3831, 0.7647, 0.6816], ["Sn", 0.9893, 0.1465, 0.5105], ["Sn", 0.5442, 0.8138, 0.8178], ["O", 0.4554, 0.0908, 0.5439], ["O", 0.4809, 0.0937, 0.7271], ["O", 0.5883, 0.8935, 0.6829], ["O", 0.7819, 0.2971, 0.7196], ["O", 0.399, 0.1094, 0.8179], ["Ti", 0.3963, 0.1316, 0.8718], ["O", 0.9842, 0.4844, 0.9033], ["O", 0.0662, 0.5034, 0.7709], ["O", 0.9714, 0.0821, 0.4108], ["O", 0.0247, 0.7889, 0.7641], ["O", 0.8656, 0.3212, 0.63], ["Sn", 0.1073, 0.6233, 0.9123], ["Sn", 0.7056, 0.2338, 0.6111], ["O", 0.2548, 0.8446, 0.5527], ["O", 0.8761, 0.8671, 0.432], ["O", 0.7276, 0.4133, 0.0079], ["O", 0.2832, 0.9968, 0.8873], ["Sn", 0.2331, 0.8393, 0.8526], ["Sn", 0.8614, 0.7257, 0.7442], ["O", 0.7302, 0.0413, 0.7309], ["O", 0.8569, 0.8436, 0.6979], ["O", 0.8829, 0.6152, 0.8011]]}, "definitions": "The barrier for holes is the channel's valence edge less the insulator's, and that for electrons is the insulator's conduction edge less the channel's. By our own rule, the glass's valence edge passes over one filled level for every 20 anions, which in oxides usually puts it 0.2 to 0.7 eV under the highest, and with nitrogen can put it further. Its conduction edge passes over up to as many empty levels that are spread over fewer than ten atoms.", "notes_on_the_results": {"why_null": "Most of this design's stacks have no gap, so charge can cross their interfaces and pin the line-up. The mean barriers are left null, as are those of each stack with no gap."}, "run_times": ["r²SCAN and HSE06 on the channel's crystal in our DFT code (8 atoms): 26 s on 16 vCPUs (Intel Xeon).", "melt, quench and vibrations of the glass with PET-MAD, 6 runs (111 atoms): 895 to 1,900 s each on 4 vCPUs (AMD EPYC, Intel Xeon).", "r²SCAN relaxation of the glass in our DFT code, 6 runs (111 atoms): 127 to 674 s each on 16 vCPUs (AMD EPYC, Intel Xeon).", "levels of the glass in our DFT code, once with HSE06 and twice with dielectric-dependent PBE0, 6 runs (111 atoms): 401 to 671 s each on 16 vCPUs (AMD EPYC, Intel Xeon).", "melt and quench of the insulator on the channel with PET-MAD, 10 runs (224 atoms): 416 to 1,428 s each on 16 vCPUs (AMD EPYC, Intel Xeon).", "r²SCAN relaxation of the stack in our DFT code, 10 runs (224 atoms): 136 to 316 s each on 16 vCPUs (AMD EPYC, Intel Xeon)."]}